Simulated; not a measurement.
{"formula": "C7H3AgN2O2S", "space_group": "P2_1/c", "property": "effective masses", "method": {"name": "r²SCAN+rVV10 without spin–orbit coupling or phonons, as the bare bands' conductivity masses, averaged over each edge's carriers at 300 K", "program": "The DFT code and BoltzTraP2 26.3.1"}, "notes": ["A carrier's mass is the harmonic mean over directions.", "The distance to the next band is the least at one k-point, among the states within 0.1 eV of the edge.", "Coordinates of k are in the reciprocal axes of the conventional cell.", "The remaining notes are on the crystal's structure and ground state.", "r²SCAN+rVV10 puts Cu's and Ag's filled d levels too high, so such a compound's gap is typically 0.6 to 1.1 eV too narrow, and can close."], "caution": "Some of these results are doubtful; see the notes after them.", "structure": {"cell": {"a": 5.607, "b": 14.731, "c": 8.632, "beta": 96.2}, "sites": [["Ag", "4e", 0.2255, 0.0451, 0.0537], ["C", "4e", 0.1556, 0.5988, 0.2718], ["C", "4e", 0.3126, 0.2173, 0.4971], ["C", "4e", 0.3211, 0.125, 0.4732], ["C", "4e", 0.3386, 0.6398, 0.1799], ["C", "4e", 0.3476, 0.7338, 0.1574], ["C", "4e", 0.4779, 0.2282, 0.929], ["C", "4e", 0.5086, 0.5874, 0.1162], ["O", "4e", 0.0258, 0.6539, 0.3374], ["O", "4e", 0.1422, 0.5137, 0.2797], ["N", "4e", 0.3428, 0.6009, 0.6341], ["N", "4e", 0.4899, 0.1357, 0.9375], ["H", "4e", 0.1833, 0.2487, 0.5649], ["H", "4e", 0.196, 0.0808, 0.5242], ["H", "4e", 0.5046, 0.5149, 0.1368], ["S", "4e", 0.1793, 0.6801, 0.7201]], "relaxed_in": "r²SCAN+rVV10", "starting_structure": "a measured one from the Crystallography Open Database"}, "values": {"electron_mass_mₑ": 3.1, "electron_masses_by_direction_mₑ": {"along b": 2.2, "along [10−1]": 2.9, "at 25° from [101]": 5.5}, "electron_density_of_states_mass_mₑ": 3.0, "effective_density_of_conduction_states_at_300_K_per_cm3": 1.3e+20, "conduction_bottom_at": "Γ", "distance_to_the_next_conduction_band_eV": 0.0, "hole_mass_mₑ": 2.7, "hole_masses_by_direction_mₑ": {"at 18° from [10−1]": 1.3, "along b": 3.2, "at 6° from [101]": 47}, "hole_density_of_states_mass_mₑ": 5.6, "effective_density_of_valence_states_at_300_K_per_cm3": 3.3e+20, "valence_top_at": "zone-boundary point k = (0.5, 0, 0)", "distance_to_the_next_valence_band_eV": 0.0}, "ground_state": {"method": "r²SCAN+rVV10", "program": "dft", "energy_above_hull_meV_per_atom": 300, "magnetic_order": "none"}, "notes_on_the_results": {"on_the_method": {"known_error": "We have no test on bands as narrow as its electrons', whose masses depend strongly on the functional, and whose real carriers often hop as small polarons, while in our tests the holes' masses of nine semiconductors were 13% off HSE06's."}}, "run_times": {"this_property": ["r²SCAN+rVV10 single point with band energies, 7 runs (64 atoms, 12 k-points): from 9 s (bands at 2 k-points) to 93 s (bands at 320 k-points) on 16 vCPUs (AMD EPYC), summing to 5.6 min.", "BoltzTraP2, band interpolation and Boltzmann transport (64 atoms, 9 bands, 532 irreducible k-points): 11 s on 4 vCPUs (AMD EPYC).", "Together these used 91 vCPU-minutes."]}}